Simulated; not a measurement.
{"formula": "Hf3PtAl3Ge2", "space_group": "P-62m", "property": "electric field gradients and quadrupole couplings", "method": {"name": "r²SCAN", "program": "dft", "known_error": "These runs use's own PAW data, which differ from the ground state's."}, "notes": ["The gradients are for atoms at rest. Vzz is the tensor's principal value of largest size. A coupling is the size of eQVzz/h, for the isotope's tabulated quadrupole moment Q (Stone, IAEA, INDC(NDS)-0833, 2021).", "Spin–orbit coupling is left out, which can move the gradients at and beside Hf and Pt. In our tests it moved some heavy elements' by next to nothing, and Bi's in Bi₂Se₃ by over half.", "We haven't compared a gradient at Pt with measurement, so the known error doesn't cover it."], "caution": "Some of these results are doubtful; see the notes after them.", "structure": {"cell": {"a": 6.796, "c": 3.865}, "sites": [["Hf", "3f", 0.4038, 0, 0], ["Pt", "1a", 0, 0, 0], ["Al", "3g", 0.7548, 0, 0.5], ["Ge", "2d", "1/3", "2/3", 0.5]], "relaxed_in": "r²SCAN", "starting_structure": "a calculated one from the Alexandria database"}, "values": {"sites": {"Hf": {"Vzz_1e21_V_per_m2": -8.39, "asymmetry": 0.52, "isotope": "177Hf", "quadrupole_coupling_size_MHz": 684, "highest_NQR_line_MHz": 142}, "Pt": {"Vzz_1e21_V_per_m2": -5.64, "asymmetry": 0.0, "Vzz_axis": "along c"}, "Al": {"Vzz_1e21_V_per_m2": -1.74, "asymmetry": 0.02, "isotope": "27Al", "quadrupole_coupling_size_MHz": 6.17, "highest_NQR_line_MHz": 1.85}, "Ge": {"Vzz_1e21_V_per_m2": -5.53, "asymmetry": 0.0, "isotope": "73Ge", "quadrupole_coupling_size_MHz": 26.2, "highest_NQR_line_MHz": 4.37}}}, "ground_state": {"method": "r²SCAN", "program": "dft", "energy_above_hull_meV_per_atom": 93, "magnetic_order": "none"}, "notes_on_the_results": {"notes": ["By Löwdin's projections in the DFT code, Pt's d orbitals hold 8.95 electrons, and dxy + dx²−y² − (dxz + dyz)/2 − dz² is −0.04, with z along the axis of Vzz. These counts move charge from anions to cations, so they compare only between sites with like neighbours, and to about 0.03 electron. A positive imbalance makes Vzz more positive, but uneven p orbitals, which aren't counted, often outweigh it.", "The gradient at Pt is what is left of large parts that cancel.", "At Hf, Al and Ge, a coarser mesh of k-points may change the gradient by up to a quarter, or by 0.04 × 10²¹ V/m² where it is small."]}, "run_times": {"this_property": ["r²SCAN single point with electric field gradients (9 atoms, 3,024 k-points): 63 s on 4 vCPUs (Intel Xeon).", "r²SCAN single point with electric field gradients on a coarser k-mesh as a check (9 atoms, 1,700 k-points): 86 s on 4 vCPUs (Intel Xeon).", "r²SCAN single point (9 atoms, 832 k-points): 27 s on 4 vCPUs (AMD EPYC).", "Together these used 12 vCPU-minutes."]}}